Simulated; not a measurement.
{"film": "amorphous Ga–Zn oxide (Ga:Zn = 2:1)", "defect": "one added H", "method": "Plane-wave PAW DFT in VASP 6.6.1, with the potentials In_d, Ga_d_GW, Zn, O and H, at 450 eV, in a periodic amorphous cell of about 72 metal atoms, made self-consistent at the one k-point (¼, ¼, ¼). Each run begins with a rough one in PBEsol, which in a charged cell gives a BRMIX warning, as it starts from neutral atoms. Every run is a single point at a structure that r²SCAN relaxed in our DFT code, in a cell that a learned potential had quenched. A defect's structure is a minimum from a search about one site. It needn't be the lowest there, nor its charge the stable one. The cell has one defect for about 100 O, and a uniform background cancels any charge. Its O are matched to the perfect film's by the least movement, which also names any vacant site, and a distance from the defect is from the nearest of that site and its H. r²SCAN and LAK are meta-GGAs, and HSE06 is a screened hybrid. A quadrupole coupling, as NMR sees it, is C_Q = eQV_zz/h, where V_zz is the largest principal value in size of the electric field gradient at the nucleus, with the atoms at rest and no spin. η is that tensor's asymmetry, from 0 to 1, and near 1 the sign of C_Q means little. Q is 2.85783 for ²H, −25.58 for ¹⁷O, 772 for ¹¹⁵In, 107 for ⁷¹Ga and 122 for ⁶⁷Zn, in mb (Pyykkö, Mol. Phys. 116, 1328, 2018), the last good to 8%. The cores are frozen, so their polarisation is left out. The atoms described are any H, any hydroxyl's O, the nearest metal to any H on metal and, where electrons are trapped, the nearby metal or pair of metals whose spheres gain most s electrons in r²SCAN. Beside an H, those must also match the metals that hold the electrons in our DFT code. If that leaves no O or no metal, the most changed one is added, which is that within 4 Å whose 1s level the defect moves most, up or down. In, Ga and Zn count as bonded to O within 2.65, 2.35 and 2.5 Å, and to H within 2.45, 2.2 and 2.25, and H to O within 1.3.", "film's_making": "The film is modelled by 8 cubic, periodic and stoichiometric cells of 168 atoms, with no surface and no hydrogen of their own. A learned potential cooled each from a melt, at 10 K/ps from 1,900 to 700 K, at no pressure. r²SCAN relaxed the cells to zero pressure, though a cube keeps a shear stress of about 1 GPa, and aged them: it put a vacancy (neutral, and +2) or a proton at each O, or a hydride beside each metal atom, relaxed, undid that and relaxed again, and kept any form that was over 0.04 eV lower with no O–O or metal–metal bond. A wider search can still find lower ones. A sputtered or ALD film isn't made so, and its structure may differ.", "known_errors": "Against PySCF's r²SCAN with all electrons in 11 small molecules, the gradients at In, Ga and Zn were on average 10 to 12% too small with the usual potentials, and 2 to 4% with semicore ones, which free the next s and p shells. With either they were about 4% too small at O, and 3% too large at H. In four cells of amorphous InGaZnO₄, semicore potentials raised In's by 10%, Ga's by 9% and Zn's by 4%. No value here is corrected for that. In five defects' cells with the usual potentials, a cutoff of 600 eV or four k-points moved an element's in r²SCAN by under 1% on average. No larger cell was tried, and no second code has repeated a film.", "lab_check": "Against seven measured couplings of Zn, Ga and O in crystalline oxides and hydroxides, r²SCAN's median miss was 20%, which misses our bar of 15%, LAK's 20% and HSE06's 18%. r²SCAN's were 20 to 26% too small at three Ga, 43% at the one Zn, and up to 17% too large at three O. With semicore potentials, which we tried afterwards, its median miss was 18%. We found none at In or H, or in a film.", "series": "Quadrupole couplings: added H atoms in amorphous Ga–Zn oxide (Ga:Zn = 2:1)", "cell": {"name": "cell 7, site 88", "atoms_with_no_defect": "Ga48 Zn24 O96", "side_Å": 12.9, "film's_density_g/cm³": 5.08}, "charge": "+1", "hydrogen_is": "a hydroxyl", "atoms_within_4_Å_of_the_defect_or_described_below,_by_their_numbers_in_this_cell,_xyz_in_Å": "H 168: 0.00 0.00 0.00; O 95: -0.47 -0.17 0.83; O 93: 1.65 0.28 -1.37; Ga 8: -2.23 0.29 1.12; Zn 65: 0.43 -1.16 2.33; O 103: -0.97 -2.12 -1.72; O 88: -1.03 0.61 -2.83; O 97: 2.10 -1.73 1.53; O 152: -3.07 -0.60 -0.30; Ga 12: 2.11 -1.37 -2.02; Zn 49: 0.89 1.27 -2.86; Ga 46: -2.27 -2.27 -0.53; O 79: -1.02 3.09 -0.65; Zn 71: 3.06 1.34 -0.61; Ga 31: -0.78 -1.15 -3.23; Zn 52: 0.71 3.47 -0.02; O 131: 1.67 -2.96 -1.19; O 123: -0.40 0.01 3.62; O 126: -1.83 -2.98 1.15; O 106: -2.77 2.00 1.37; O 81: 2.39 2.88 0.44; O 107: -2.80 -0.72 2.59; O 124: 0.94 -1.71 -3.47; Ga 7: 2.23 -3.28 0.49", "about_this_form": ["The film doesn't go back once this defect is undone, so its changes include a lasting rearrangement."], "nuclei": [{"nucleus": "²H of atom 168", "is": "a hydroxyl's H", "neighbours_(and_how_many_O_each_metal_has)": "nearest O at 0.973 and 2.16 Å; its O has Ga at 1.84 Å (4 O), Zn at 2.00 Å (4 O)", "C_Q_MHz": {"r²SCAN": 0.272, "LAK": 0.272, "HSE06": 0.273}, "η": {"r²SCAN": 0.07, "LAK": 0.07, "HSE06": 0.07}}, {"nucleus": "¹⁷O of atom 95", "is": "a hydroxyl's O", "neighbours_(and_how_many_O_each_metal_has)": "Ga at 1.84 Å (4 O), Zn at 2.00 Å (4 O); H at 0.973 Å", "from_the_defect_Å": 0.97, "in_the_perfect_film": "Ga at 1.83 Å (4 O), Ga at 1.84 Å (4 O), Zn at 2.02 Å (4 O)", "moved_from_there_Å": 0.22, "in_the_perfect_film_in_r²SCAN": {"C_Q_MHz": 5.04, "η": 0.52}, "C_Q_MHz": {"r²SCAN": 7.31, "LAK": 7.02, "HSE06": 7.42}, "η": {"r²SCAN": 0.87, "LAK": 0.94, "HSE06": 0.87}}, {"nucleus": "⁶⁷Zn of atom 71", "is": "the most changed metal within 4 Å", "neighbours": "O at 1.92, 1.96, 1.98 and 2.11 Å; nearest metal Ga at 2.69 Å", "from_the_defect_Å": 3.39, "in_the_perfect_film": "O at 1.96, 1.96, 1.99 and 2.06 Å; nearest metal Ga at 2.68 Å", "moved_from_there_Å": 0.12, "in_the_perfect_film_in_r²SCAN": {"C_Q_MHz": 14.1, "η": 0.09}, "C_Q_MHz": {"r²SCAN": 18.7, "LAK": 19.1, "HSE06": 19.0}, "η": {"r²SCAN": 0.7, "LAK": 0.69, "HSE06": 0.73}}], "other_atoms_within_4_Å": {"columns": "the atom (and its neighbours), its distance from the defect in Å, C_Q in MHz in the perfect film in r²SCAN, the same here in r²SCAN, LAK and HSE06, and η here in r²SCAN", "rows": ["O 93 (GaZn2, was Ga2Zn2) 2.16 3.18 3.20 -2.98 3.31 0.98", "Ga 8 (4 O) 2.51 15.8 -13.7 -13.7 -14.3 0.61", "Zn 65 (4 O) 2.63 33.8 33.9 34.4 33.9 0.59", "O 103 (Ga2Zn) 2.89 5.70 4.85 4.52 5.01 0.96", "O 88 (Ga2Zn) 3.08 5.77 5.94 5.54 6.11 0.42", "O 97 (Ga2Zn) 3.12 5.68 5.67 5.27 5.89 0.40", "O 152 (Ga3) 3.14 5.66 5.93 5.55 6.14 0.17", "Ga 12 (4 O) 3.23 -17.4 16.5 16.5 17.1 0.34", "Zn 49 (4 O) 3.25 -23.9 12.8 12.9 13.1 0.91", "Ga 46 (4 O) 3.26 -18.7 -15.7 -15.6 -16.2 0.30", "O 79 (Ga2Zn) 3.32 4.59 4.11 3.85 4.25 0.45", "Ga 31 (4 O) 3.52 19.9 13.2 13.3 13.9 0.10", "Zn 52 (4 O) 3.54 48.6 46.4 47.0 47.3 0.85", "O 131 (Ga2Zn) 3.60 5.05 5.53 5.14 5.71 0.12", "O 123 (Ga2Zn) 3.64 3.98 4.26 3.89 4.45 0.51", "O 126 (Ga3) 3.68 5.83 6.32 6.00 6.47 0.37", "O 106 (Ga2Zn) 3.68 5.42 5.54 5.05 5.76 0.68", "O 81 (GaZn2) 3.77 5.30 4.98 4.63 5.12 0.34", "O 107 (Ga3) 3.88 5.71 5.85 5.51 6.03 0.35", "O 124 (Ga2Zn2, was GaZn2) 3.99 4.25 3.13 3.01 3.20 0.78", "Ga 7 (4 O) 4.00 -9.7 -6.2 -6.1 -6.3 0.99"]}, "run_times": ["r²SCAN ground state, with core levels and field gradients, in VASP, 2 runs (168 to 169 atoms): 531 to 568 s each on 16 vCPUs (AMD EPYC, Intel Xeon).", "LAK ground state, with core levels and field gradients, in VASP (169 atoms): 850 s on 16 vCPUs (AMD EPYC).", "HSE06 ground state, with core levels and field gradients, in VASP (169 atoms): 3,171 s on 16 vCPUs (AMD EPYC)."]}